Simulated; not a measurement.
{"formula": "YNi2Si2", "space_group": "I4/mmm", "property": "optical response and colour of a metal", "method": {"name": "r²SCAN", "program": "dft", "known_error": "In our tests on 21 metals, its reflectance near 633 nm missed the measured one by 4 percentage points in the median, but by 19 to 28 in copper, TiN and AuAl₂, and in an earlier test by 38 in VN."}, "notes": ["The spectrum is that of independent particles, without local fields or spin–orbit coupling. The free electrons' damping isn't calculated, but taken as 0.1 eV. The transitions between bands are smeared by 0.1 eV, and their lifetimes, which would smooth peaks and dips, are left out.", "A reflectance is a flat surface's at normal incidence, and the colour is that of its mirror reflection in daylight. They and ε are means over polarisations. The film is free-standing and has that mean ε, and the sunlight is AM1.5G. The sphere is far smaller than the wavelength, and a value for a range is a mean over photon energy.", "The lowest plasmon is taken as the first energy at which ε₁ rises through zero with an ε₂ under 2, or under 5 if that zero is sharp. The strongest peak of energy loss can lie far higher. Over 8 eV ε₁ often grazes zero, so the plasmon can be many eV wide, and another zero could have counted. Its energy hasn't been tested against measurement."], "values": {"unscreened_plasma_energy_of_free_electrons_eV": 5.11, "least_unscreened_plasma_energy_over_polarisations_eV": 4.64, "polarisation_of_plasmon_and_onset": "along c", "lowest_plasmon_eV": 16.8, "interband_onset_eV": null, "reflectance_percent": {"450 nm": 38, "550 nm": 38, "633 nm": 48, "650 nm": 50}, "permittivity_at_633_nm": {"ε1": -1.3, "ε2": 9.5}, "interband_ε2": {"0.5 eV": 51, "0.75 eV": 41, "1 eV": 23, "1.25 eV": 15, "1.5 eV": 13, "2 eV": 9.3, "3 eV": 9.9, "5 eV": 7.8}, "plasmonic_quality_−ε1/ε2_at_633_nm": 0.13, "colour_CIELAB": {"L*": 69, "a*": 8, "b*": 3, "C*": 8}, "sunlight_absorbed_by_an_opaque_piece_percent": 42, "daylight_through_a_10_nm_film_percent": 43, "width_of_hyperbolic_range_eV": 0.0, "absorption_of_a_small_sphere_in_water_um2_per_um3": {"400 to 700 nm": 22, "700 to 1350 nm": 7.2}, "mean_interband_ε2_from_800_to_2500_nm": 27}, "structure": {"cell": {"a": 3.954, "c": 9.462}, "sites": [["Y", "2a", 0, 0, 0], ["Ni", "4d", 0, 0.5, 0.25], ["Si", "4e", 0, 0, 0.3715]], "relaxed_in": "r²SCAN", "starting_structure": "a measured one from the Crystallography Open Database"}, "ground_state": {"method": "r²SCAN", "program": "dft", "energy_above_hull_meV_per_atom": 0, "magnetic_order": "none"}, "notes_on_the_results": {"notes": ["The free electrons' plasma energy is 5.11 eV (4.6 across c and 5.9 along c). The plasmon is given for light polarised along c, where the crystal conducts best. That polarisation's ε₁ first rises through zero at 2.23 eV, but with an ε₂ of 5.2 that is too damped to count as a plasmon. The lowest zero that is sharp, or has little loss, is the plasmon at 16.80 eV.", "For light polarised along c, the ε₂ of the transitions between bands is already over 1 at 0.3 eV, the lowest energy that is looked at, so no onset is given. A clear window, in which it stays under 1 just above the plasmon, is looked for only where the plasmon lies under 5 eV.", "At 633 nm, by axis, ε is 0.15 + 12i across c and −4.1 + 5.4i along c. Depending on the polarisation, it reflects 44% across c and 54% along c, a contrast of 10 points.", "Between 0.5 and 5 eV, a small sphere of it in water absorbs with its most prominent peak at 2.06 eV, where its cross-section for each volume is 24 μm² per μm³ and ε is −2.4 + 5.3i for the polarisation that absorbs most. By 5 eV that cross-section has risen further, to 47. The sphere's plasmon needs ε₁ near −3.5 and a small ε₂.", "From 1.95 eV to 2.22 eV, ε₁ is negative for one polarisation and positive for another. But to count as hyperbolic it has to be larger in size than ε₂ in both, and no such range is 0.05 eV wide. Within that stretch it comes nearest at 2.20 eV, where ε is 0.58 + 11i across c and −0.38 + 5.2i along c."]}, "run_times": {"this_property": ["r²SCAN single point with independent-particle optics (5 atoms, 864 k-points, 39 empty bands): 4.5 min on 4 vCPUs (Intel Xeon)."]}}